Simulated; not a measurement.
{"formula": "Na2Al2As3", "space_group": "P2_1/c", "property": "Bader charges", "method": {"name": "r²SCAN, with Bader's analysis of the density", "program": "our DFT code", "known_error": "In our tests on over 100 crystals, our DFT code's and VASP's mean charges of an element differed by 0.01 e in the median, and by about 0.3 e at most, in perchlorates, where our DFT code's match a calculation with all the electrons."}, "notes": ["Sites are numbered by element in the order of the structure's list, and are given only where an element's atoms differ by 0.05 e or more.", "A Bader charge is not an oxidation state: in a salt it's usually smaller, and in an alloy it also counts how the atoms share the space.", "Our own script averages the atoms' charges, and gives any maximum of the density on a bond between two like atoms of a non-metal or metalloid to those atoms.", "The remaining notes are on the crystal's structure and ground state.", "The gap in r²SCAN is typically 20 to 30% too narrow, by our tests."], "values": {"mean_charges_e": {"Na": 0.84, "Al": 2.0, "As": -1.9}, "charges_of_unlike_sites_e": {"As1": -2.09, "As2": -2.13, "As3": -1.48, "As4": -1.45, "As5": -2.14, "As6": -2.11}, "mean_basin_volumes_Å3": {"Na": 10.5, "Al": 7.7, "As": 40.9}}, "structure": {"cell": {"a": 13.119, "b": 6.731, "c": 14.413, "beta": 89.67}, "sites": [["Na", "4e", 0.067, 0.103, 0.0842], ["Na", "4e", 0.1498, 0.5901, 0.0193], ["Na", "4e", 0.3611, 0.0565, 0.0094], ["Na", "4e", 0.4131, 0.5486, 0.1068], ["Al", "4e", 0.0888, 0.7367, 0.2593], ["Al", "4e", 0.1842, 0.2139, 0.3348], ["Al", "4e", 0.3103, 0.7371, 0.3275], ["Al", "4e", 0.4066, 0.2039, 0.27], ["As", "4e", 0.021, 0.0316, 0.3423], ["As", "4e", 0.1603, 0.5502, 0.3951], ["As", "4e", 0.2463, 0.6618, 0.6701], ["As", "4e", 0.2505, 0.2102, 0.1744], ["As", "4e", 0.3378, 0.0462, 0.4132], ["As", "4e", 0.4652, 0.5309, 0.3257]], "relaxed_in": "r²SCAN", "starting_structure": "a measured one from the Crystallography Open Database"}, "ground_state": {"method": "r²SCAN", "program": "our DFT code", "energy_above_hull_meV_per_atom": 0, "magnetic_order": "none"}, "run_times": {"this_property": ["Our DFT code, r²SCAN single point with Bader charges (56 atoms, 36 k-points): 50 s on 16 vCPUs (Intel Xeon)."]}}